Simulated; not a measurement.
{"property": "hyperfine couplings of a paramagnetic defect, as ESR and ENDOR would see them", "host": "orthorhombic Si₂N₂O", "formula": "Si2N2O", "defect": "Al on a site of Si next to a vacancy of N", "symbol": "Al_Si–v_N", "charge": 1, "spin_S": "1/2", "method": "Every coupling is calculated by DFT, and not measured, in the plane-wave PAW program VASP 6.6.1 (a patched build), with the tensors as in Szász, Hornos, Marsman and Gali (Phys. Rev. B 88, 075202). Each is under its method's name: the screened hybrid HSE06; DD-PBE0, an unscreened hybrid with a share of 1/ε∞ = 0.311 of exact exchange (with ε∞ from r²SCAN in our DFT code); the meta-GGA r²SCAN; or the GGA PBEsol. With less exact exchange a trapped carrier tends to spread further. The cell has 160 sites, on r²SCAN's lattice from our DFT code, with the Γ point alone, a cutoff of 400 eV and the PAW files Al_GW, N, O and Si_GW. The starting structure and the spin came from an earlier search over sites, shapes and spins, in r²SCAN and HSE06 in our DFT code. HSE06 relaxed it at that spin, aiming at forces under 0.05 eV/Å. Each method was then made self-consistent at that one structure and spin, from HSE06's orbitals. The contact term includes VASP's perturbative term for the core's polarisation at N and O, which VASP finds with a GGA's potential in every method. It leaves out the frozen core's polarisation at Al and Si. The calculation is scalar-relativistic, with no spin–orbit coupling, and so has no g shift and no orbital term. It has no vibrations either. Nuclear spins, moments and abundances are from EasySpin's table, after Stone (IAEA INDC(NDS)-0658 and 0650).", "lab_check": "For nuclei other than transition-metal guests' own, the method passed its check against 73 measured couplings of 45 centres: HSE06's median error in a coupling's size was 7%, with 65 within 30%. DD-PBE0's was 7%, r²SCAN's 10% and PBEsol's 19%. HSE06's median error in 16 measured quadrupole couplings' sizes was 8%, and 58 of 71 centres had the point group of their source's model. Signs weren't checked, and many of the measured values were read from abstracts or from others' tables. Another 8 measured centres have no finished calculation.", "known_error": "In tests in HSE06 on a few centres, the largest coupling of the atom with the most spin changed by up to 7% in a cell twice as large (5 centres, in SiC, AlN, Si₃N₄ and HfO₂), by up to 3% with a higher cutoff and finer grids (9 centres), and by under 1% when relaxed further (10). In the first two of those tests, weaker couplings changed by up to 11% and 6%. All of those were at the Γ point. For five more centres in smaller cells of InGaZnO₄, In₂O₃ and ZnO, three of them at a mean-value point, the higher cutoff and finer grids changed none by over 4%. In narrower gaps the spin reaches further, and the errors are larger: for Se⁺ in Si, in PBEsol, 512 sites on a mesh changed the nearest Si's coupling by about 20%, and a weaker one by over a factor of two. Each PAW file was tested on a few small radicals or free ions, against all-electron X2C in PySCF in the same functional, with the coupling's operator by our own code. Each isotope below has VASP's error in a for the worst test with s-like spin, and for the worst with pure p or d spin, whose a comes from polarisation alone, where there was such a test. Those errors are percentages of the all-electron HSE06 value, and a positive one lies on the side away from zero. With p or d spin, much of r²SCAN's and PBEsol's difference from HSE06 in a is this error in the core's treatment, so b and the atoms' spins compare the functionals more fairly. The field gradients weren't tested in that way. Quadrupole couplings of B, Zn, Ga, Ge and In may be somewhat off. Searching 61 defects again, with three times the random moves, found a lower state at 7 of their 183 stable charges (4%).", "definitions": "Couplings are for H = S·A·I, with the state's whole spin S, and include the sign of the isotope's magnetic moment. The isotropic part a is the contact term. The axial part b is half of the dipolar principal value of largest size, so an axial tensor has a + 2b along its axis and a − b across it. At g = 2, 28.0 MHz splits a line by 1 mT. Vzz is the electric field gradient's principal value of largest size, and η is |Vxx − Vyy|/|Vzz|. In the methods other than HSE06, b and Vzz are from the principal values whose axes lie nearest to HSE06's. An atom's spin is the net spin, in electrons, of all the space that is nearer to it than to any other atom, so a vacancy's is shared among its neighbours. The parts by angular momentum are those within its PAW sphere, which misses much of a diffuse orbital and can take in some of a neighbour's. Places are in Å from the defect's middle. They and the axes are in the Cartesian frame of the primitive cell below. A small v is a vacancy.", "notes": ["In the search this charge was never the lowest, at any Fermi level in the gap, so it would be seen only out of equilibrium, as after light or irradiation.", "Its relaxation ended with a force of 0.07 eV/Å.", "The quadrupole coupling of Al may be somewhat too small, through its PAW file."], "structure_in_HSE06": {"in_words": "One Al lies 0.77 Å from a 4-fold site of Si, with 1 O at 1.67 Å and 2 N at 1.78 Å. A 3-fold site of N is empty, 2.50 Å from the Al.", "atoms_as_element_x_y_z_spin": ["Al -0.28 -1.09 -0.53 0.02", "O -1.79 -0.77 0.10 0.01", "N 0.31 -0.26 -1.99 0.01", "N 0.95 -1.75 0.58 0.01", "Si -0.06 1.26 2.28 0.35", "Si 1.29 2.45 -0.27 0.28"]}, "spin_on_all_atoms_by_element": {"HSE06": {"Al": 0.02, "N": 0.24, "O": 0.09, "Si": 0.66}, "DD-PBE0": {"Al": 0.02, "N": 0.23, "O": 0.09, "Si": 0.66}, "r²SCAN": {"Al": 0.01, "N": 0.25, "O": 0.09, "Si": 0.65}, "PBEsol": {"Al": 0.02, "N": 0.27, "O": 0.1, "Si": 0.61}}, "isotopes": {"²⁷Al": {"I": "5/2", "γ/2π_MHz/T": 11.103, "Q_barn": 0.1466, "natural_abundance_percent": 100.0, "tests_on_radicals": {"with s-like spin": {"all_electron_a_in_HSE06_MHz": 640, "VASP's_error_percent": {"HSE06": -1, "r²SCAN": -5, "PBEsol": 0}}, "with pure p spin": {"all_electron_a_in_HSE06_MHz": -118, "VASP's_error_percent": {"HSE06": 4, "r²SCAN": 11, "PBEsol": -4}}, "VASP's_error_in_b_in_HSE06_percent": 0}}, "²⁹Si": {"I": "1/2", "γ/2π_MHz/T": -8.465, "natural_abundance_percent": 4.6832, "tests_on_radicals": {"with s-like spin": {"all_electron_a_in_HSE06_MHz": -416, "VASP's_error_percent": {"HSE06": 1, "r²SCAN": -5, "PBEsol": 2}}, "with pure p spin": {"all_electron_a_in_HSE06_MHz": -145, "VASP's_error_percent": {"HSE06": 3, "r²SCAN": -15, "PBEsol": 8}}, "VASP's_error_in_b_in_HSE06_percent": -1}}, "¹⁷O": {"I": "5/2", "γ/2π_MHz/T": -5.774, "Q_barn": -0.0256, "natural_abundance_percent": 0.038, "tests_on_radicals": {"with s-like spin": {"all_electron_a_in_HSE06_MHz": -275, "VASP's_error_percent": {"HSE06": 3, "r²SCAN": 15, "PBEsol": 6}}, "with pure p spin": {"all_electron_a_in_HSE06_MHz": -58.8, "VASP's_error_percent": {"HSE06": 5, "r²SCAN": 69, "PBEsol": 19}}, "VASP's_error_in_b_in_HSE06_percent": 2}}, "¹⁴N": {"I": "1", "γ/2π_MHz/T": 3.078, "Q_barn": 0.02044, "natural_abundance_percent": 99.632, "tests_on_radicals": {"with s-like spin": {"all_electron_a_in_HSE06_MHz": 127, "VASP's_error_percent": {"HSE06": 2, "r²SCAN": 13, "PBEsol": 5}}, "with pure p spin": {"all_electron_a_in_HSE06_MHz": 26.2, "VASP's_error_percent": {"HSE06": 6, "r²SCAN": 67, "PBEsol": 22}}, "VASP's_error_in_b_in_HSE06_percent": 3}}}, "about_the_shells": "No symmetry was imposed on the runs. The approximate point group has those of the crystal's operations that keep the nearby atoms within 0.07 Å (0.2 Å in a flexible network, if its bonds match), and the main spins and their couplings within 15%, in HSE06 or on a mesh if one was run. Spins and tensors are averaged over it, since the supercell and its k-point often have less symmetry than the defect. Where they split like nuclei by more than that, the group found is too low. A shell is the nuclei of one element that lie about as far from the defect's middle and whose principal values match within about 5% of the largest, by symmetry or by chance. Its values are their mean, and its place, neighbours and axis are those of one of them. Only the defect's own atoms, those with the most spin and the most strongly coupled are given, and none that lies nearly as close to the defect's image in the next cell. The values are for one frozen structure, whose spin can be gathered on fewer atoms than ESR finds. A real centre that hops or tunnels between like distortions shows their average, and one on another of the host's sites may differ.", "approximate_point_group": "C1", "shells": [{"nucleus": "²⁷Al", "count": 1, "role": "the defect's own", "place_Å": "-0.28 -1.09 -0.53", "from_the_nearest_atom_with_the_most_spin_Å": 3.67, "neighbours": "1 O at 1.67 Å and 2 N at 1.78 Å", "spin_on_each_atom": {"HSE06": 0.016, "DD-PBE0": 0.016, "r²SCAN": 0.014, "PBEsol": 0.017}, "spin_in_its_sphere_in_HSE06": {"d": 0.001}, "isotropic_a_MHz": {"HSE06": -2.06, "DD-PBE0": -2.17, "r²SCAN": -1.45, "PBEsol": -1.29}, "axial_b_MHz": {"HSE06": 0.45, "DD-PBE0": 0.45, "r²SCAN": 0.34, "PBEsol": 0.44}, "principal_values_in_HSE06_MHz": [-2.65, -2.37, -1.17], "axis_of_b_in_HSE06": "0.06 0.80 0.59", "quadrupole_coupling_eQVzz/h_MHz": {"HSE06": 30.6, "DD-PBE0": 30.9, "r²SCAN": 29.3, "PBEsol": 29.6}, "η_in_HSE06": 0.05}, {"nucleus": "²⁹Si", "count": 1, "role": "the one with the most spin in HSE06", "place_Å": "-0.06 1.26 2.28", "neighbours": "1 O at 1.59 Å and 2 N at 1.69 to 1.70 Å", "spin_on_each_atom": {"HSE06": 0.351, "DD-PBE0": 0.355, "r²SCAN": 0.346, "PBEsol": 0.322}, "spin_in_its_sphere_in_HSE06": {"s": 0.027, "p": 0.077, "d": 0.017}, "isotropic_a_MHz": {"HSE06": -235, "DD-PBE0": -234, "r²SCAN": -264, "PBEsol": -239}, "axial_b_MHz": {"HSE06": -28.2, "DD-PBE0": -28.5, "r²SCAN": -28.2, "PBEsol": -26.0}, "principal_values_in_HSE06_MHz": [-292, -208, -207], "axis_of_b_in_HSE06": "-0.24 -0.02 0.97"}, {"nucleus": "²⁹Si", "count": 1, "place_Å": "1.29 2.45 -0.27", "from_the_nearest_atom_with_the_most_spin_Å": 3.12, "neighbours": "1 O at 1.59 Å and 2 N at 1.69 Å", "spin_on_each_atom": {"HSE06": 0.275, "DD-PBE0": 0.278, "r²SCAN": 0.269, "PBEsol": 0.255}, "spin_in_its_sphere_in_HSE06": {"s": 0.017, "p": 0.051, "d": 0.016}, "isotropic_a_MHz": {"HSE06": -141, "DD-PBE0": -138, "r²SCAN": -162, "PBEsol": -151}, "axial_b_MHz": {"HSE06": -19.6, "DD-PBE0": -19.7, "r²SCAN": -19.6, "PBEsol": -18.3}, "principal_values_in_HSE06_MHz": [-180, -122, -121], "axis_of_b_in_HSE06": "0.42 0.78 -0.47"}, {"nucleus": "¹⁷O", "count": 1, "place_Å": "2.77 1.95 0.07", "from_the_nearest_atom_with_the_most_spin_Å": 3.65, "neighbours": "2 Si at 1.59 to 1.67 Å", "spin_on_each_atom": {"HSE06": 0.036, "DD-PBE0": 0.036, "r²SCAN": 0.036, "PBEsol": 0.037}, "spin_in_its_sphere_in_HSE06": {"s": 0.005, "p": 0.021}, "isotropic_a_MHz": {"HSE06": -42.5, "DD-PBE0": -43.0, "r²SCAN": -45.5, "PBEsol": -40.3}, "core's_part_of_a_in_HSE06_MHz": 2.9, "axial_b_MHz": {"HSE06": -4.71, "DD-PBE0": -4.72, "r²SCAN": -4.97, "PBEsol": -4.68}, "principal_values_in_HSE06_MHz": [-52.0, -38.1, -37.6], "axis_of_b_in_HSE06": "0.82 0.44 -0.37", "quadrupole_coupling_eQVzz/h_MHz": {"HSE06": -5.65, "DD-PBE0": -5.69, "r²SCAN": -5.42, "PBEsol": -5.31}, "η_in_HSE06": 0.29}, {"nucleus": "¹⁷O", "count": 1, "place_Å": "-1.62 1.57 2.24", "from_the_nearest_atom_with_the_most_spin_Å": 1.59, "neighbours": "2 Si at 1.59 to 1.66 Å", "spin_on_each_atom": {"HSE06": 0.044, "DD-PBE0": 0.043, "r²SCAN": 0.044, "PBEsol": 0.046}, "spin_in_its_sphere_in_HSE06": {"s": 0.003, "p": 0.033}, "isotropic_a_MHz": {"HSE06": -26.7, "DD-PBE0": -27.2, "r²SCAN": -29.6, "PBEsol": -24.2}, "core's_part_of_a_in_HSE06_MHz": 5.31, "axial_b_MHz": {"HSE06": -7.04, "DD-PBE0": -7.03, "r²SCAN": -7.28, "PBEsol": -7.07}, "principal_values_in_HSE06_MHz": [-40.8, -20.0, -19.4], "axis_of_b_in_HSE06": "-0.54 0.06 0.84", "quadrupole_coupling_eQVzz/h_MHz": {"HSE06": -5.64, "DD-PBE0": -5.69, "r²SCAN": -5.39, "PBEsol": -5.29}, "η_in_HSE06": 0.31}, {"nucleus": "¹⁴N", "count": 1, "place_Å": "0.82 3.85 0.55", "from_the_nearest_atom_with_the_most_spin_Å": 3.23, "neighbours": "3 Si at 1.69 to 1.75 Å", "spin_on_each_atom": {"HSE06": 0.086, "DD-PBE0": 0.085, "r²SCAN": 0.088, "PBEsol": 0.091}, "spin_in_its_sphere_in_HSE06": {"s": 0.005, "p": 0.06}, "isotropic_a_MHz": {"HSE06": 10.9, "DD-PBE0": 11.5, "r²SCAN": 12.8, "PBEsol": 8.1}, "core's_part_of_a_in_HSE06_MHz": -4.54, "axial_b_MHz": {"HSE06": 4.76, "DD-PBE0": 4.71, "r²SCAN": 4.99, "PBEsol": 4.79}, "principal_values_in_HSE06_MHz": [20.4, 6.21, 6.08], "axis_of_b_in_HSE06": "0.48 0.88 -0.08", "quadrupole_coupling_eQVzz/h_MHz": {"HSE06": -1.8, "DD-PBE0": -1.83, "r²SCAN": -1.69, "PBEsol": -1.63}, "η_in_HSE06": 0.31}, {"nucleus": "¹⁴N", "count": 1, "place_Å": "0.85 2.50 2.98", "from_the_nearest_atom_with_the_most_spin_Å": 1.69, "neighbours": "3 Si at 1.69 to 1.74 Å", "spin_on_each_atom": {"HSE06": 0.053, "DD-PBE0": 0.053, "r²SCAN": 0.053, "PBEsol": 0.055}, "spin_in_its_sphere_in_HSE06": {"s": 0.005, "p": 0.034}, "isotropic_a_MHz": {"HSE06": 12.5, "DD-PBE0": 13.0, "r²SCAN": 13.8, "PBEsol": 10.6}, "core's_part_of_a_in_HSE06_MHz": -2.47, "axial_b_MHz": {"HSE06": 2.87, "DD-PBE0": 2.86, "r²SCAN": 2.96, "PBEsol": 2.86}, "principal_values_in_HSE06_MHz": [18.3, 9.75, 9.6], "axis_of_b_in_HSE06": "-0.14 0.64 0.76", "quadrupole_coupling_eQVzz/h_MHz": {"HSE06": -2.26, "DD-PBE0": -2.28, "r²SCAN": -2.15, "PBEsol": -2.08}, "η_in_HSE06": 0.27}, {"nucleus": "²⁹Si", "count": 1, "place_Å": "-0.06 -0.43 4.63", "from_the_nearest_atom_with_the_most_spin_Å": 2.89, "neighbours": "1 O at 1.62 Å and 3 N at 1.71 to 1.75 Å", "spin_on_each_atom": {"HSE06": 0.006, "DD-PBE0": 0.006, "r²SCAN": 0.006, "PBEsol": 0.006}, "spin_in_its_sphere_in_HSE06": {"s": 0.001, "p": 0.003, "d": 0.001}, "isotropic_a_MHz": {"HSE06": -13.1, "DD-PBE0": -13.0, "r²SCAN": -14.1, "PBEsol": -13.3}, "axial_b_MHz": {"HSE06": -1.3, "DD-PBE0": -1.3, "r²SCAN": -1.34, "PBEsol": -1.28}, "principal_values_in_HSE06_MHz": [-15.7, -11.9, -11.7], "axis_of_b_in_HSE06": "-0.29 0.01 0.96"}], "agreement_between_methods": {"about": "Each is against HSE06. The overlap is 1 − Σ|s − s′|/Σ(|s| + |s′|) over all atoms, and is 1 where their spins are the same. The counts and the mean are over the shells above that have a principal value of 5 MHz or more in HSE06, and the mean is of the changes' sizes, in the principal value whose axis lies nearest to that of HSE06's largest.", "DD-PBE0": {"overlap_of_the_atoms'_spins": 0.99, "shells_with_the_same_sign_of_a": "7 of 7", "same_strongest_shell": true, "mean_change_in_the_largest_principal_value_percent": 1}, "r²SCAN": {"overlap_of_the_atoms'_spins": 0.99, "shells_with_the_same_sign_of_a": "7 of 7", "same_strongest_shell": true, "mean_change_in_the_largest_principal_value_percent": 9}, "PBEsol": {"overlap_of_the_atoms'_spins": 0.95, "shells_with_the_same_sign_of_a": "7 of 7", "same_strongest_shell": true, "mean_change_in_the_largest_principal_value_percent": 6}}, "host_crystal": {"space_group": "Cmc2_1", "primitive_cell_Å": ["0.0000 0.0000 4.8559", "4.4423 2.7505 0.0000", "-4.4423 2.7505 0.0000"], "supercell_matrix": [[-2, 2, 1], [-2, -2, -1], [0, -2, 1]], "nearest_image_Å": 13.5}, "run_times": ["a rough start in PBEsol or PBEsol+U, an HSE06 relaxation, and the couplings in HSE06 and then in the three other methods, in VASP (159 atoms): 4,291 s on 16 vCPUs (AMD EPYC)."]}